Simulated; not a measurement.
{"formula": "LiPd7", "space_group": "Fm-3m", "property": "Bader charges", "method": {"name": "r²SCAN, with Bader's analysis of the density", "program": "our DFT code", "known_error": "In our tests on over 100 crystals, our DFT code's and VASP's mean charges of an element differed by 0.01 e in the median, and by about 0.3 e at most, in perchlorates, where our DFT code's match a calculation with all the electrons."}, "notes": ["Sites are numbered by element in the order of the structure's list, and are given only where an element's atoms differ by 0.05 e or more.", "A Bader charge is not an oxidation state: in a salt it's usually smaller, and in an alloy it also counts how the atoms share the space.", "Our own script averages the atoms' charges, and gives any maximum of the density on a bond between two like atoms of a non-metal or metalloid to those atoms.", "Electrons between the atoms, as in an electride, count as an atom's unless the density has a maximum there."], "caution": "The crystal's structure or ground state is in some doubt; see the notes after the results.", "structure": {"cell": {"a": 7.756}, "sites": [["Li", "4a", 0, 0, 0], ["Pd", "4b", 0.5, 0.5, 0.5], ["Pd", "24d", 0, 0.25, 0.25]], "relaxed_in": "r²SCAN", "starting_structure": "a calculated one from the Materials Project"}, "values": {"mean_charges_e": {"Li": 0.87, "Pd": -0.12}, "charges_of_unlike_sites_e": {"Pd1": -0.03, "Pd2": -0.14}, "mean_basin_volumes_Å3": {"Li": 3.2, "Pd": 16.2}}, "ground_state": {"method": "r²SCAN", "program": "our DFT code", "energy_above_hull_meV_per_atom": 0, "magnetic_order": "ferromagnetic", "kind_of_order_is_decided_in_this_method": false}, "notes_on_the_results": {"notes": ["The remaining notes are on the crystal's structure and ground state.", "The magnetic order is undecided, since the lowest states are too close to rank with confidence. DFT often gives a metal weak moments that the real one lacks, so this one's may not be real."]}, "run_times": {"this_property": ["Our DFT code, r²SCAN single point with Bader charges (8 atoms, 9×9×9 k-mesh, spin-polarised): 37 s on 4 vCPUs (AMD EPYC)."]}}